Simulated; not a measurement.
{"material": "A free film of polar orthorhombic (Pca2₁) HfO2 with (001) faces, 2 layers of cations thick, at its crystal's own lattice, bare", "series": ["A free film of polar orthorhombic (Pca2₁) HfO2 with (001) faces, at its crystal's own lattice, bare. What changes is the thickness.", "A free film of HfO2 with faces that come from the fluorite cube's {100}, 2 layers of cations thick, at its crystal's own lattice, bare. What changes is the phase and its face.", "A free film of a compound in the phase polar orthorhombic (Pca2₁) with (001) faces, 2 layers of cations thick, at its crystal's own lattice, bare. What changes is the compound.", "A free film of polar orthorhombic (Pca2₁) HfO2 with (001) faces, 2 layers of cations thick, bare. What changes is the strain.", "A free film of polar orthorhombic (Pca2₁) HfO2 with (001) faces, 2 layers of cations thick, at its crystal's own lattice. What changes is what cancels the polarisation's bound charge.", "A free film of polar orthorhombic (Pca2₁) HfO2 with (001) faces, 2 layers of cations thick, at its crystal's own lattice, with both faces ended alike. What changes is the ending."], "method": "Plane-wave PAW DFT in VASP 6.6.1, with static nuclei and a 600 eV cutoff, on a neutral periodic film of Hf4O8 with 14 Å of vacuum and a dipole correction. It was cut from the crystal's r²SCAN+rVV10 structure (indexed on a cell of 5.225, 5.015 and 5.038 Å at 90.0°, 90.0° and 90.0°), with a face of 5.015 × 5.225 Å at 90.0°. Energies are on a 2×2 k-mesh that is shifted off Γ. Levels are on a 2×2 one with Γ, which can miss a band's edge, and so are HSE06's energies, as differences from r²SCAN+rVV10's. One-shot HSE06 is HSE06's energy and levels on r²SCAN+rVV10's orbitals, without self-consistency. There is no vibrational energy, substrate or electrode. The learned potential PET-MAD, with an electrostatic term of ours, relaxed 298 arrangements of a face on 1 cut between the layers of cations, with the inside held, and then 18 whole films. It also relaxed 2 starts made from the forms that like films take at another thickness or strain, in a smaller cell or in a like compound. With steps from PET-MAD, r²SCAN+rVV10 relaxed 5 structures, and this is the lowest. The others ended +0.00, +1.37, +1.37 and +1.37 eV from it. One that only DFT keeps may have little or no barrier against leaving its phase. No larger cell was searched, and no other phase unless this film or a like one fell into it. Every atom was free, with no symmetry. The other functionals' values are single points on that structure and on its crystal's. By our own marks, a film keeps its phase if at most a twentieth of its middle layers' bonds break, as few are new, and as vectors they lie within 0.35 Å of the crystal's on average. A bond that moves by over 1.2 Å counts as broken.", "known_errors": ["r²SCAN+rVV10's bare surface energies, as means over Wulff shapes, against 17 measured on oxides, nearly all by calorimetry on powders: 28% off on average (our mark is 25%), and 7 are too large in size; the changes between them are 79% off (mark 50%), and 37 of 49 go the right way. This missed our marks. The measurements disagree too: monoclinic ZrO2 has 3.45 J/m² by its heat of solution (Radha et al., 2009), and 1.93 by that of adsorbing water (Drazin and Castro, 2015).", "r²SCAN+rVV10's shifts of the outer atoms, against 18 from diffraction on TiO2, Al2O3, MgO and ZnO: 64% off on average (our mark is 40%), and 12 are too large in size; 16 of 18 have the right sign. This missed our marks.", "The crystals' ionisation energies in HSE06, one-shot or self-consistent, against 9 from photoemission on oxides and GaN: 7% off on average (our mark is 10%), and 3 are too large in size; the changes between them are 71% off (mark 50%), and 24 of 27 go the right way. This missed our marks.", "A search with twice the effort, from another seed, found a lower form, by over 0.02 J/m², in 0 of 40 bare films that keep their phase. The largest gain was 0.00 J/m², or 0% of their mean surface energy.", "The records give the forms so found, but a film with no such start may have missed as much.", "In PBEsol, Quantum ESPRESSO's energies for each area differ from VASP's by 1.1% on average, in 82 of our bare films.", "On average over the 348 of our bare HfO2 films that had both, one-shot HSE06 differs from self-consistent HSE06 by 0.3% in the energy for each area, +0.05 eV (+0.6%) in the ionisation energy and +0.13 eV (+2.5%) in the gap.", "Another code, our DFT code, with its own PAW files, puts the polar, antipolar and tetragonal crystals' r²SCAN+rVV10 energies over the monoclinic's within 2.1 meV per cation of VASP's, and within 3.5%."], "doubts": ["Some of these results are doubtful; see the notes after them."], "thickness_at_the_crystal's_density_nm": 0.5, "r²SCAN+rVV10_phase": "Of the 14 bonds that its middle has as cut, it has broken 5, and it has made 1 new. As vectors they lie 0.91 Å from the crystal's. The coordination there is 4.8. So it has left its phase, as it was cut.", "energies": {"about": "The film's energy over that of its crystal, for the area of its two faces, so it's their mean.", "excess_energy_J_per_m2": {"r²SCAN+rVV10": 1.707, "r²SCAN": 1.443, "PBEsol": 1.377, "LDA": 1.656, "one-shot HSE06": 1.255, "HSE06": 1.249, "spread_as_percent_of_the_main_value": 27}, "the_compound's_usual_phase": "monoclinic (P2₁/c)", "the_film's_energy_over_that_phase's_crystal_meV_per_cation": {"r²SCAN+rVV10": 1440.9, "r²SCAN": 1241.4, "PBEsol": 1185.6, "LDA": 1402.4, "one-shot HSE06": 1097.7, "HSE06": 1093.8}, "its_own_crystal's_part_of_that_meV_per_cation": {"r²SCAN+rVV10": 44.8, "r²SCAN": 61.7, "PBEsol": 60.0, "LDA": 48.6, "one-shot HSE06": 71.9, "HSE06": 72.4}}, "r²SCAN+rVV10_stress": {"about": "The film's stress beyond its crystal's, as the mean of its two faces. It's positive where a face would shrink, and x is along the cell's first axis.", "excess_stress_N_per_m": {"xx": 0.62, "yy": 1.44, "xy": 5.05}}, "r²SCAN+rVV10_polarisation": {"the_crystal's_bound_charge_by_formal_charges": "0.91 e on each face of the cell (56 μC/cm²), positive on the bottom"}, "levels_eV": {"the_top's_vacuum_over_the_bottom's": {"r²SCAN+rVV10": 0.0, "r²SCAN": 0.0, "PBEsol": 0.0, "LDA": 0.0, "HSE06": 0.0}, "about_the_edges": "Against the vacuum beside each face. The film's own edges are its last filled and first empty levels, wherever in the film they lie.", "the_film's_own_edges": {"r²SCAN+rVV10": {"top": {"ionisation_energy": 7.57, "electron_affinity": 2.77}, "bottom": {"ionisation_energy": 7.57, "electron_affinity": 2.77}, "gap": 4.8}, "one-shot HSE06": {"top": {"ionisation_energy": 8.34, "electron_affinity": 2.29}, "bottom": {"ionisation_energy": 8.34, "electron_affinity": 2.29}, "gap": 6.05}, "HSE06": {"top": {"ionisation_energy": 8.29, "electron_affinity": 2.36}, "bottom": {"ionisation_energy": 8.29, "electron_affinity": 2.36}, "gap": 5.94}}}, "r²SCAN+rVV10_structure": {"about": "Coordinations are Hoppe's effective ones, with their weighted bond lengths. An anion's charge is Bader's, with its hydrogens'. A face's anions are those down to 1.2 Å under its outer layer of cations.", "space_group_within_0.05_A": "P-1", "its_cut_leaves_two_like_faces": false, "the_crystal": {"coordination": 6.8, "bond_A": 2.131, "bader_charge_e": 2.66, "anions": ["4 O on 3 cations at 2.10 Å, -1.32 e", "4 O on 4 cations at 2.17 Å, -1.34 e"]}, "layers_of_cations_from_the_top": {"coordination": [4.8, 4.8], "bond_A": [2.023, 2.023], "bader_charge_e": [2.58, 2.58]}, "spacings_between_them_A": [2.753], "their_changes_from_the_crystal's_percent": [9.3], "each_face's_anions_and_any_foreign_ones_inside": {"top": ["2 O on 2 cations at 2.00 Å, -1.28 e", "2 O on 3 cations at 2.07 Å, -1.30 e"], "bottom": ["2 O on 2 cations at 2.00 Å, -1.28 e", "2 O on 3 cations at 2.07 Å, -1.30 e"]}, "cell_A": [[5.015, 0.0, 0.0], [0.0, 5.225, 0.0], [0.0, 0.0, 18.5]], "fractional_positions": {"O": "0.5606 0.8226 0.6209; 0.0606 0.3225 0.6209; 0.5309 0.2887 0.5305; 0.0309 0.7887 0.5305; 0.9666 0.2111 0.4695; 0.4666 0.7111 0.4695; 0.4368 0.1772 0.3791; 0.9368 0.6772 0.3791", "Hf": "0.8192 0.0756 0.5744; 0.3192 0.5756 0.5744; 0.1782 0.9241 0.4256; 0.6783 0.4241 0.4256"}}, "notes_on_the_results": {"doubts": ["This film has left the phase that it was cut from, so its values are those of what it became, and its energy for each area isn't that phase's surface energy. "]}, "run_times": ["a crystal's r²SCAN+rVV10 relaxation in VASP, with steps from PET-MAD, 6 runs (12 atoms): 264 to 519 s each on 8 vCPUs (AMD EPYC).", "a search of the faces with the learned potential PET-MAD, 2 runs (12 atoms): 175 to 338 s each on 16 vCPUs (AMD EPYC).", "a film's r²SCAN+rVV10 relaxation in VASP, with steps from PET-MAD, 5 runs (12 atoms): 164 to 1,021 s each on 8 vCPUs (AMD EPYC, Intel Xeon).", "relaxations with the learned potential PET-MAD (12 atoms): 30 s on 8 vCPUs (AMD EPYC).", "a film's single points in VASP, in r²SCAN+rVV10, r²SCAN, PBEsol and the LDA, with Bader's charges by critic2 (12 atoms): 180 s on 8 vCPUs (Intel Xeon).", "a film's one-shot HSE06 single point in VASP, after one in r²SCAN+rVV10 (12 atoms): 95 s on 16 vCPUs (Intel Xeon).", "a film's HSE06 single point in VASP, after one in r²SCAN+rVV10 (12 atoms): 303 s on 16 vCPUs (Intel Xeon).", "a crystal's single points in VASP, in r²SCAN+rVV10, r²SCAN, PBEsol and the LDA, with Bader's charges by critic2, 2 runs (12 atoms): 144 to 257 s each on 8 vCPUs (AMD EPYC).", "a crystal's one-shot HSE06 single point in VASP, after one in r²SCAN+rVV10, 3 runs (12 atoms): 109 to 135 s each on 8 vCPUs (AMD EPYC).", "a crystal's HSE06 single point in VASP, after one in r²SCAN+rVV10 (12 atoms): 427 s on 16 vCPUs (AMD EPYC).", "a crystal's HSE06 single point in VASP, after one in r²SCAN+rVV10, 2 runs (12 atoms): 583 to 599 s each on 32 vCPUs (AMD EPYC).", "a crystal's r²SCAN+rVV10 relaxation in VASP, with steps from PET-MAD, 3 runs (12 to 24 atoms): 415 to 482 s each on 16 vCPUs (AMD EPYC).", "a crystal's single points in VASP, in r²SCAN+rVV10, r²SCAN, PBEsol and the LDA, with Bader's charges by critic2 (12 atoms): 176 s on 16 vCPUs (AMD EPYC)."]}